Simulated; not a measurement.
{"what": "The passage of one N atom through graphene with no defect.", "series": ["Non-metal atoms through graphene with no defect (the atom changes)", "N atoms through openings in graphene (the opening changes)", "N atoms through sheets with no defect (the sheet changes)"], "method": "Plane-wave PAW DFT in VASP 6.6.1, with Gaussian smearing of 0.05 eV, and a correction of the energy for the cell's dipole. Structures, and every value that names no other method, are from r²SCAN+rVV10 on a shifted 2×2 k-mesh, at its own lattice constant. Structures, paths and vibrations are on quicker settings (450 eV, coarser grids and softer datasets), and the values under energies are single points at 500 eV. At each minimum and top the next lower total moment was tried too. So was the next higher, if the free guest and the empty sheet have that much, if moments were opposed, or if the gap for turning a spin was under 1.2 eV. Where a low-lying state had two or more unpaired electrons on separate atoms, one start with those opposed was tried as well. The values of HSE06+D3(BJ), rev-vdW-DF2, RPBE+D3(0) are single points at those structures, from r²SCAN+rVV10's lowest spin state and any of another total within 0.4 eV, and not their own minima or saddles. D3 is added by the library dftd3, with no three-body term. Each value under energies includes the change that r²SCAN+rVV10 gave on a shifted 4×4 k-mesh. The periodic cell is neutral, with one guest, and the sheet free-standing, with no substrate or field. Spin is collinear, with no spin–orbit coupling. Energies are static, with no zero-point or thermal terms, except where they say so.", "search": "The learned potential PET-MAD-S 1.6 proposed the structures: it dropped the atom on up to ten spots of each face (or of one, where they're alike) and put it at 16 random places in the sheet, all within 2.3 Å of the cell's middle, and relaxed 2 ways through, of which 1 had its minima relaxed in DFT. The minima and tops given here were then relaxed in r²SCAN+rVV10, with every atom free and the cell fixed, by our own optimiser. A hop's images were roughly relaxed across it, each with a spring to its proposed place, and its saddle was then converged with no spring. A saddle's order was tested only in the guest's own vibrations. The atom was also dropped on any of the usual sites that those lacked in r²SCAN+rVV10 itself, and straight over the potential's best landing if that lay within the sheet and no other drop had reached it. The path is the lowest over all those hops, which may be joined through copies by symmetry. Hops that looked far lower than the highest weren't climbed. No path was tried on which the atom stays behind in place of one of the sheet's, or carries one away, so a lower route may exist.", "lab_check": "This kind missed its only measured barrier: r²SCAN+rVV10 gives 4.2 eV for H through flat graphene, four times the 1.0 eV that one lab infers for it (Sun et al., arXiv:1912.09220), perhaps of another process. H's binding to graphene is within 3% of a value inferred from its lifetime on graphite, and Si's bond in graphene's vacancy within 4% of its imaged length. Six of seven observed sites or moments are right. The exception is H on h-BN, which is seen on B in a thin film, and here rests unbonded. Nothing is checked for the chalcogenides, or for a barrier at a defect.", "known_errors": "The search can miss a lower path or minimum. Two random cases that were searched again, harder and from another seed, gave the same within 1 meV, which is too few to say how often. The cell's size is still untested for atoms. The other functionals are at the main one's lattice constant, so part of their spread is strain. In graphene and h-BN, RPBE gains about 0.8 eV for each Å by which the sheet's bonds lengthen in all, which can be most of a low barrier, and rev-vdW-DF2 a third of that. ", "definitions": "A minimum counts if the guest has pulled none of the sheet's atoms from its place, or else only where no other was found. A landing is the lowest such one that an atom dropped from that side relaxed into, which can lie within the sheet, or any lower one on the paths at over 0.5 Å from the middle on that side, if the way from there has the same top. A barrier is the path's top over that landing, so it leaves out the energy to get away again afterwards. The binding energy is the free atom's and the empty sheet's, less that of the deepest minimum that counts, which needn't lie on the path. A height is over the sheet's middle plane, as that lies about the atom. ", "empty_sheet": {"cell": "C72", "lattice_constant_A": 2.456, "faces_are_alike": true, "widest_straight_channel_radius_to_the_nuclei_A": 1.42, "buckling_A": 0.02, "cell_moment_muB": 0}, "free_atom_moment_muB": {"r²SCAN+rVV10": 3.0, "HSE06+D3(BJ)": 3.0, "rev-vdW-DF2": 3.0, "RPBE+D3(0)": 3.0}, "outcome": "In r²SCAN+rVV10 the top lies 4.0 eV over the free atom, so a landed atom leaves the sheet more easily than it passes, unless leaving has as high a barrier, which wasn't calculated.", "energies": {"barrier_from_above_eV": {"r²SCAN+rVV10": 4.47, "HSE06+D3(BJ)": 4.56, "rev-vdW-DF2": 4.09, "RPBE+D3(0)": 4.21}, "binding_energy_eV": {"r²SCAN+rVV10": 0.45, "HSE06+D3(BJ)": 0.41, "rev-vdW-DF2": 0.79, "RPBE+D3(0)": 0.65}, "top_over_the_free_atom_eV": {"r²SCAN+rVV10": 4.01, "HSE06+D3(BJ)": 4.15, "rev-vdW-DF2": 3.3, "RPBE+D3(0)": 3.56}, "deepest_minimum_over_half_a_molecule_of_N₂_eV": {"r²SCAN+rVV10": 4.32, "HSE06+D3(BJ)": 4.46, "rev-vdW-DF2": 4.33, "RPBE+D3(0)": 4.38}, "top_over_half_a_molecule_of_N₂_eV": {"r²SCAN+rVV10": 8.79, "HSE06+D3(BJ)": 9.02, "rev-vdW-DF2": 8.42, "RPBE+D3(0)": 8.59}}, "agreement": {"barrier_from_above": "The 4 functionals span 0.47 eV (11% of r²SCAN+rVV10's value), and agree on the sign.", "binding_energy": "The 4 functionals span 0.38 eV (84% of r²SCAN+rVV10's value), and agree on the sign.", "top_over_the_free_atom": "The 4 functionals span 0.85 eV (21% of r²SCAN+rVV10's value), and agree on the sign."}, "the_guest's_vibrations_per_cm": {"about": "Harmonic, and negative where imaginary. The sheet is held still, so the top's lowest, which is taken as the one along the path, can be real. Those under about 100, or 200 for H, are within the noise.", "at_the_landing_from_above": [387, 545, 756], "at_the_top": [-254, 199, 1698]}, "what_zero_point_energy_would_add_to_the_barrier_eV": 0.01, "rates": {"about": "Passages a second of an atom at the upper landing, by harmonic transition-state theory with no tunnelling: the prefactor times exp(−barrier/kT). The prefactor has only the guest's own vibrations and zero-point energy, with the sheet held still and soft or imaginary modes taken as at least 50 cm⁻¹, so it's rough, by a factor of ten or more. It leaves out getting away on the far side, and the atom's leaving, pairing or etching the sheet by easier ways.", "at_25_C": {"log10_of_the_prefactor_per_s": 12.7, "log10_of_the_rate_per_s": {"r²SCAN+rVV10": -62.9, "HSE06+D3(BJ)": -64.4, "rev-vdW-DF2": -56.5, "RPBE+D3(0)": -58.5}, "spread_in_decades": 7.9}, "at_400_C": {"log10_of_the_prefactor_per_s": 13.0, "log10_of_the_rate_per_s": {"r²SCAN+rVV10": -20.5, "HSE06+D3(BJ)": -21.1, "rev-vdW-DF2": -17.6, "RPBE+D3(0)": -18.5}, "spread_in_decades": 3.5}}, "landing_from_above": {"height_A": 1.47, "nearest_neighbours_A": {"C": [1.47, 1.47]}, "moment_in_the_guest's_paw_sphere_muB": 0.66, "guest_bader_charge_e": -0.58, "largest_move_of_a_sheet_atom_A": 0.51, "cell_moment_muB": {"r²SCAN+rVV10": 1.0, "HSE06+D3(BJ)": 1.0, "rev-vdW-DF2": 0.98, "RPBE+D3(0)": 1.0}}, "top_of_the_path": {"height_A": 0.0, "nearest_neighbours_A": {"C": [1.23, 1.23]}, "moment_in_the_guest's_paw_sphere_muB": 0.15, "guest_bader_charge_e": -1.58, "largest_move_of_a_sheet_atom_A": 0.75, "sheet_bonds_opened": ["C–C from 1.42 to 2.47 Å"], "cell_moment_muB": {"r²SCAN+rVV10": 1.0, "HSE06+D3(BJ)": 1.0, "rev-vdW-DF2": 0.7, "RPBE+D3(0)": 0.84}, "about_the_moments": "On the finer k-mesh r²SCAN+rVV10 gives the cell 0.66 μB, so these moments come partly from the coarser one.", "energy_of_deforming_the_sheet_alone_eV": 8.22}, "path": {"about": "From above to below, in r²SCAN+rVV10 on the quicker settings and the coarser mesh. Energies count from the landing from above, and the images' include the smearing's entropy. Images are only roughly relaxed, on springs, and can lie a few per cent over a saddle. Of two humps in a hop that mirror each other only one was climbed.", "steps": [{"minimum_eV": 0.0, "height_A": 1.47, "nearest_neighbours_A": {"C": [1.47, 1.47]}}, {"hop": "climbed", "top_eV": 4.5, "images_height_A": [1.47, 1.26, 1.06, 0.65, 0.0, -0.61, -0.99, -1.35, -1.47], "images_eV": [0.0, 0.47, 1.37, 3.23, 4.5, 3.45, 1.63, 0.39, 0.0], "images_cell_moment_muB": [1.0, 1.0, 1.0, 1.0, 1.0, 1.0, 1.0, 1.0, 1.0]}, {"minimum_eV": 0.0, "height_A": -1.47, "nearest_neighbours_A": {"C": [1.47, 1.47]}}]}, "structures": {"about": "Cartesian positions in Å, from r²SCAN+rVV10, of the guest and then of 24 of the sheet's atoms about its way.", "cell": [[14.737, 0.0, 0.0], [-7.368, 12.762, 0.0], [0.0, 0.0, 14.0]], "empty": ["C 0.00 1.42 0.00", "C 1.23 0.71 0.01", "C -1.23 3.55 0.00", "C 0.00 2.84 0.00", "C 2.46 -2.84 0.00", "C 1.23 -0.71 0.01", "C 2.46 -1.42 0.01", "C 2.46 1.42 0.01", "C 3.68 0.71 0.01", "C 1.23 3.55 0.00", "C 2.46 2.84 0.01", "C 3.68 -0.71 0.01", "C -3.68 0.71 0.00", "C -2.46 -2.84 0.00", "C -1.23 -3.55 0.00", "C -3.68 -0.71 0.00", "C -2.46 -1.42 0.00", "C -2.46 1.42 0.00", "C -1.23 0.71 0.00", "C -2.46 2.84 -0.01", "C 0.00 -2.84 0.01", "C 1.23 -3.55 0.00", "C -1.23 -0.71 0.00", "C 0.00 -1.42 0.01"], "landing_from_above": ["N -0.61 -1.06 1.76", "C -0.01 1.42 0.17", "C 1.24 0.70 0.17", "C -1.23 3.55 -0.02", "C 0.00 2.84 0.05", "C 2.46 -2.84 0.04", "C 1.27 -0.69 0.22", "C 2.47 -1.41 0.07", "C 2.46 1.42 0.05", "C 3.69 0.71 -0.02", "C 1.23 3.55 0.00", "C 2.46 2.84 0.00", "C 3.69 -0.71 -0.02", "C -3.69 0.71 0.04", "C -2.47 -2.83 0.17", "C -1.22 -3.55 0.17", "C -3.69 -0.71 0.07", "C -2.50 -1.43 0.22", "C -2.46 1.43 0.07", "C -1.24 0.75 0.22", "C -2.46 2.84 -0.02", "C 0.01 -2.88 0.22", "C 1.23 -3.56 0.07", "C -1.28 -0.68 0.51", "C 0.05 -1.45 0.51"], "top_of_the_path": ["N -0.62 -1.08 0.00", "C -0.03 1.38 0.22", "C 1.21 0.66 -0.22", "C -1.24 3.55 0.31", "C -0.01 2.80 0.21", "C 2.54 -2.89 -0.73", "C 1.40 -0.73 -0.68", "C 2.59 -1.44 -0.71", "C 2.43 1.40 -0.21", "C 3.69 0.70 -0.31", "C 1.22 3.52 0.06", "C 2.44 2.82 -0.06", "C 3.76 -0.72 -0.46", "C -3.77 0.76 0.73", "C -2.44 -2.79 0.22", "C -1.19 -3.50 -0.22", "C -3.82 -0.69 0.71", "C -2.63 -1.40 0.68", "C -2.54 1.52 0.71", "C -1.33 0.84 0.68", "C -2.50 2.90 0.46", "C 0.10 -2.97 -0.69", "C 1.32 -3.65 -0.72", "C -1.51 -0.54 0.66", "C 0.29 -1.58 -0.66"]}, "run_times": ["r²SCAN+rVV10 relaxations of the perfect sheet's unit in VASP, at eight lattice constants (2 atoms): 292 s on 8 vCPUs (AMD EPYC).", "r²SCAN+rVV10 relaxation in VASP, with any trials of other spin states, 5 runs (72 to 73 atoms): 331 to 4,157 s each on 16 vCPUs (AMD EPYC, Intel Xeon).", "a search for resting places and paths, by the learned potential PET-MAD-S 1.6 (73 atoms): 330 s on 8 vCPUs (AMD EPYC).", "r²SCAN+rVV10 relaxation of one image across its path, in VASP, 7 runs (73 atoms): 1,069 to 7,785 s each on 16 vCPUs (AMD EPYC, Intel Xeon).", "r²SCAN+rVV10 search for a saddle in VASP, with the guest's vibrations and any trials of other spin states there (73 atoms): 4,274 s on 16 vCPUs (AMD EPYC).", "single points in VASP, with any trials of other spin states, by r²SCAN+rVV10, rev-vdW-DF2, RPBE+D3(0), 3 runs (72 to 73 atoms): 2,871 to 8,728 s each on 16 vCPUs (AMD EPYC, Intel Xeon).", "single points in VASP, with any trials of other spin states, by r²SCAN+rVV10, HSE06+D3(BJ), 3 runs (72 to 73 atoms): 2,359 to 6,055 s each on 32 vCPUs (AMD EPYC).", "single points in VASP, with any trials of other spin states, by r²SCAN+rVV10 (72 atoms): 677 s on 16 vCPUs (Intel Xeon).", "the guest's vibrations by finite differences, in r²SCAN+rVV10, in VASP (73 atoms): 1,458 s on 16 vCPUs (AMD EPYC).", "single points in VASP, with any trials of other spin states, by r²SCAN+rVV10, rev-vdW-DF2, RPBE+D3(0), 2 runs (1 to 2 atoms): 185 to 362 s each on 8 vCPUs (AMD EPYC, Intel Xeon).", "single points in VASP, with any trials of other spin states, by r²SCAN+rVV10, HSE06+D3(BJ), 2 runs (1 to 2 atoms): 123 to 265 s each on 8 vCPUs (AMD EPYC, Intel Xeon).", "single points in VASP, with any trials of other spin states, by r²SCAN+rVV10 (1 atoms): 145 s on 8 vCPUs (AMD EPYC).", "r²SCAN+rVV10 relaxation in VASP, with any trials of other spin states (2 atoms): 235 s on 8 vCPUs (AMD EPYC)."]}